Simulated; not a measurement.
{"series": "Lone atoms going under Mo₃Si(110)", "what_changes": "the guest", "about": "These values are gathered from the members' own records, and the series may have further members that aren't given here. A pair of members is compared in the methods that have both. The methods disagree on it if two put it in opposite orders, each by more than any stated margin, and it's otherwise too close to tell if one is within that margin. Signs are counted likewise. A percentage is null where the mean size is within the margin. Agreement between methods doesn't show that they're right.", "quantities": [{"quantity": "the shallow state's energy over that on the face, in eV", "methods_and_checks": ["Plane-wave PAW DFT in VASP 6.6.1, with its usual datasets at 450 eV. rev-vdW-DF2 made the structures, from the proposals of the learned potential PET-MAD. RPBE, BEEF-vdW and r²SCAN+rVV10 are single points on those, with all lengths scaled to each one's own lattice. The face is an ideal one, in a small cell with no other defect, and energies are electronic unless they say otherwise. The shallow zone is the first 2 to 3 Å under the face, and the deep one the next as many. The values are for one atom going under, while any others stay on the face. Our check against measurements, mostly quoted ones, had only lone atoms in pure metals, with no halogen and only two on a lattice site. It added the interstitials' zero-point energies. For the deepest H's energy against the enthalpy of solution in the bulk, in 14 cases (H), rev-vdW-DF2 was off by a mean 0.11 eV (24% of their mean size), and by 21% in the changes between them, which met our mark. The first figure is 42% in RPBE, 52% in BEEF-vdW and 23% in r²SCAN+rVV10. For the face's state against the deepest, beside the enthalpy of segregation, in 15 cases (C, S, Si and H), rev-vdW-DF2 was off by a mean 0.29 eV (23% of their mean size), and by 56% in the changes between them, which missed our mark. The first figure is 25% in RPBE, 25% in BEEF-vdW and 30% in r²SCAN+rVV10. Those on a lattice site were off by 0.70 eV (50%) and 0.75 eV (79%), against measurements that we had marked beforehand as weak. For the barriers against measured ones, most of which are of diffusion in the bulk and were set beside the inner hop's, in 15 cases (C, H, N and O), rev-vdW-DF2 was off by a mean 0.24 eV (18% of their mean size), and by 34% in the changes between them, which missed our mark. The first figure is 17% in RPBE, 19% in BEEF-vdW and 19% in r²SCAN+rVV10."], "members": [{"member": "H", "rev-vdW-DF2": 0.78, "RPBE": 0.77, "BEEF-vdW": 0.82, "r²SCAN+rVV10": 0.79}, {"member": "C", "rev-vdW-DF2": 0.06, "RPBE": 0.15, "BEEF-vdW": 0.11, "r²SCAN+rVV10": 0.17}, {"member": "O", "rev-vdW-DF2": 2.79, "RPBE": 3.05, "BEEF-vdW": 3.0, "r²SCAN+rVV10": 3.12}, {"member": "F", "rev-vdW-DF2": 5.22, "RPBE": 5.54, "BEEF-vdW": 5.41, "r²SCAN+rVV10": 5.42}, {"member": "P", "note": "The shallow state has one of the film's atoms 1.5 Å off its site, so its energy includes that rearrangement. The shallow state isn't the lowest that was found. A structure with one of the film's atoms moved by over 1.5 Å lies 0.39 eV lower, in rev-vdW-DF2 on the structures' mesh, and such structures weren't sought for themselves.", "rev-vdW-DF2": 2.89, "RPBE": 2.9, "BEEF-vdW": 2.88, "r²SCAN+rVV10": 3.14}, {"member": "S", "note": "The shallow state has one of the film's atoms 1.5 Å off its site, so its energy includes that rearrangement. The shallow state isn't the lowest that was found. A structure with one of the film's atoms moved by over 1.5 Å lies 0.83 eV lower, in rev-vdW-DF2 on the structures' mesh, and such structures weren't sought for themselves. The deep state isn't the lowest that was found. A structure with one of the film's atoms moved by over 1.5 Å lies 1.36 eV lower, in rev-vdW-DF2 on the structures' mesh, and such structures weren't sought for themselves.", "rev-vdW-DF2": 4.44, "RPBE": 4.52, "BEEF-vdW": 4.52, "r²SCAN+rVV10": 4.78}], "agreement": {"margin": 0.05, "all methods": {"on_each_member's_sign": {"agree": 6, "disagree": 0}, "on_each_pair's_order": {"agree": 14, "disagree": 1}}, "RPBE against rev-vdW-DF2": {"on_each_member's_sign": {"agree": 6, "disagree": 0}, "on_each_pair's_order": {"agree": 14, "disagree": 1}, "mean_difference": 0.125, "mean_absolute_difference_as_percent_of_the_mean_size": 4.8, "mean_absolute_difference_in_changes_between_members_as_percent_of_their_mean_size": 6.5}, "BEEF-vdW against rev-vdW-DF2": {"on_each_member's_sign": {"agree": 6, "disagree": 0}, "on_each_pair's_order": {"agree": 14, "disagree": 1}, "mean_difference": 0.0933, "mean_absolute_difference_as_percent_of_the_mean_size": 3.6, "mean_absolute_difference_in_changes_between_members_as_percent_of_their_mean_size": 4.3}, "r²SCAN+rVV10 against rev-vdW-DF2": {"on_each_member's_sign": {"agree": 6, "disagree": 0}, "on_each_pair's_order": {"agree": 14, "disagree": 0, "too_close_to_tell": 1}, "mean_difference": 0.207, "mean_absolute_difference_as_percent_of_the_mean_size": 7.7, "mean_absolute_difference_in_changes_between_members_as_percent_of_their_mean_size": 6.4}}}, {"quantity": "the deep state's energy over that on the face, in eV", "methods_and_checks": ["Plane-wave PAW DFT in VASP 6.6.1, with its usual datasets at 450 eV. rev-vdW-DF2 made the structures, from the proposals of the learned potential PET-MAD. RPBE, BEEF-vdW and r²SCAN+rVV10 are single points on those, with all lengths scaled to each one's own lattice. The face is an ideal one, in a small cell with no other defect, and energies are electronic unless they say otherwise. The shallow zone is the first 2 to 3 Å under the face, and the deep one the next as many. The values are for one atom going under, while any others stay on the face. Our check against measurements, mostly quoted ones, had only lone atoms in pure metals, with no halogen and only two on a lattice site. It added the interstitials' zero-point energies. For the deepest H's energy against the enthalpy of solution in the bulk, in 14 cases (H), rev-vdW-DF2 was off by a mean 0.11 eV (24% of their mean size), and by 21% in the changes between them, which met our mark. The first figure is 42% in RPBE, 52% in BEEF-vdW and 23% in r²SCAN+rVV10. For the face's state against the deepest, beside the enthalpy of segregation, in 15 cases (C, S, Si and H), rev-vdW-DF2 was off by a mean 0.29 eV (23% of their mean size), and by 56% in the changes between them, which missed our mark. The first figure is 25% in RPBE, 25% in BEEF-vdW and 30% in r²SCAN+rVV10. Those on a lattice site were off by 0.70 eV (50%) and 0.75 eV (79%), against measurements that we had marked beforehand as weak. For the barriers against measured ones, most of which are of diffusion in the bulk and were set beside the inner hop's, in 15 cases (C, H, N and O), rev-vdW-DF2 was off by a mean 0.24 eV (18% of their mean size), and by 34% in the changes between them, which missed our mark. The first figure is 17% in RPBE, 19% in BEEF-vdW and 19% in r²SCAN+rVV10."], "members": [{"member": "H", "rev-vdW-DF2": 1.02, "RPBE": 0.98, "BEEF-vdW": 1.03, "r²SCAN+rVV10": 1.02}, {"member": "C", "rev-vdW-DF2": 1.39, "RPBE": 1.48, "BEEF-vdW": 1.45, "r²SCAN+rVV10": 1.56}, {"member": "O", "rev-vdW-DF2": 3.0, "RPBE": 3.19, "BEEF-vdW": 3.15, "r²SCAN+rVV10": 3.14}, {"member": "F", "rev-vdW-DF2": 5.29, "RPBE": 5.61, "BEEF-vdW": 5.51, "r²SCAN+rVV10": 5.47}, {"member": "S", "note": "The shallow state has one of the film's atoms 1.5 Å off its site, so its energy includes that rearrangement. The shallow state isn't the lowest that was found. A structure with one of the film's atoms moved by over 1.5 Å lies 0.83 eV lower, in rev-vdW-DF2 on the structures' mesh, and such structures weren't sought for themselves. The deep state isn't the lowest that was found. A structure with one of the film's atoms moved by over 1.5 Å lies 1.36 eV lower, in rev-vdW-DF2 on the structures' mesh, and such structures weren't sought for themselves.", "rev-vdW-DF2": 6.06, "RPBE": 6.1, "BEEF-vdW": 6.14, "r²SCAN+rVV10": 6.45}, {"member": "Cl", "rev-vdW-DF2": 8.17, "RPBE": 8.38, "BEEF-vdW": 8.45, "r²SCAN+rVV10": 8.73}], "agreement": {"margin": 0.05, "all methods": {"on_each_member's_sign": {"agree": 6, "disagree": 0}, "on_each_pair's_order": {"agree": 15, "disagree": 0}}, "RPBE against rev-vdW-DF2": {"on_each_member's_sign": {"agree": 6, "disagree": 0}, "on_each_pair's_order": {"agree": 15, "disagree": 0}, "mean_difference": 0.135, "mean_absolute_difference_as_percent_of_the_mean_size": 3.6, "mean_absolute_difference_in_changes_between_members_as_percent_of_their_mean_size": 4.6}, "BEEF-vdW against rev-vdW-DF2": {"on_each_member's_sign": {"agree": 6, "disagree": 0}, "on_each_pair's_order": {"agree": 15, "disagree": 0}, "mean_difference": 0.133, "mean_absolute_difference_as_percent_of_the_mean_size": 3.2, "mean_absolute_difference_in_changes_between_members_as_percent_of_their_mean_size": 3.7}, "r²SCAN+rVV10 against rev-vdW-DF2": {"on_each_member's_sign": {"agree": 6, "disagree": 0}, "on_each_pair's_order": {"agree": 15, "disagree": 0}, "mean_difference": 0.24, "mean_absolute_difference_as_percent_of_the_mean_size": 5.8, "mean_absolute_difference_in_changes_between_members_as_percent_of_their_mean_size": 6.8}}}, {"quantity": "the barrier from the face to the shallow state, in eV", "methods_and_checks": ["Plane-wave PAW DFT in VASP 6.6.1, with its usual datasets at 450 eV. rev-vdW-DF2 made the structures, from the proposals of the learned potential PET-MAD. RPBE, BEEF-vdW and r²SCAN+rVV10 are single points on those, with all lengths scaled to each one's own lattice. The face is an ideal one, in a small cell with no other defect, and energies are electronic unless they say otherwise. The shallow zone is the first 2 to 3 Å under the face, and the deep one the next as many. The values are for one atom going under, while any others stay on the face. Our check against measurements, mostly quoted ones, had only lone atoms in pure metals, with no halogen and only two on a lattice site. It added the interstitials' zero-point energies. For the deepest H's energy against the enthalpy of solution in the bulk, in 14 cases (H), rev-vdW-DF2 was off by a mean 0.11 eV (24% of their mean size), and by 21% in the changes between them, which met our mark. The first figure is 42% in RPBE, 52% in BEEF-vdW and 23% in r²SCAN+rVV10. For the face's state against the deepest, beside the enthalpy of segregation, in 15 cases (C, S, Si and H), rev-vdW-DF2 was off by a mean 0.29 eV (23% of their mean size), and by 56% in the changes between them, which missed our mark. The first figure is 25% in RPBE, 25% in BEEF-vdW and 30% in r²SCAN+rVV10. Those on a lattice site were off by 0.70 eV (50%) and 0.75 eV (79%), against measurements that we had marked beforehand as weak. For the barriers against measured ones, most of which are of diffusion in the bulk and were set beside the inner hop's, in 15 cases (C, H, N and O), rev-vdW-DF2 was off by a mean 0.24 eV (18% of their mean size), and by 34% in the changes between them, which missed our mark. The first figure is 17% in RPBE, 19% in BEEF-vdW and 19% in r²SCAN+rVV10."], "members": [{"member": "H", "rev-vdW-DF2": 0.91, "RPBE": 0.9, "BEEF-vdW": 0.95, "r²SCAN+rVV10": 0.93}, {"member": "C", "rev-vdW-DF2": 0.64, "RPBE": 0.7, "BEEF-vdW": 0.66, "r²SCAN+rVV10": 0.78}, {"member": "O", "rev-vdW-DF2": 2.84, "RPBE": 3.09, "BEEF-vdW": 3.03, "r²SCAN+rVV10": 3.18}, {"member": "F", "rev-vdW-DF2": 5.36, "RPBE": 5.64, "BEEF-vdW": 5.51, "r²SCAN+rVV10": 5.64}, {"member": "P", "note": "The shallow state has one of the film's atoms 1.5 Å off its site, so its energy includes that rearrangement. The shallow state isn't the lowest that was found. A structure with one of the film's atoms moved by over 1.5 Å lies 0.39 eV lower, in rev-vdW-DF2 on the structures' mesh, and such structures weren't sought for themselves.", "rev-vdW-DF2": 2.96, "RPBE": 3.04, "BEEF-vdW": 3.03, "r²SCAN+rVV10": 3.33}], "agreement": {"margin": 0.05, "all methods": {"on_each_member's_sign": {"agree": 5, "disagree": 0}, "on_each_pair's_order": {"agree": 9, "disagree": 0, "too_close_to_tell": 1}}, "RPBE against rev-vdW-DF2": {"on_each_member's_sign": {"agree": 5, "disagree": 0}, "on_each_pair's_order": {"agree": 9, "disagree": 0, "too_close_to_tell": 1}, "mean_difference": 0.132, "mean_absolute_difference_as_percent_of_the_mean_size": 5.4, "mean_absolute_difference_in_changes_between_members_as_percent_of_their_mean_size": 6.7}, "BEEF-vdW against rev-vdW-DF2": {"on_each_member's_sign": {"agree": 5, "disagree": 0}, "on_each_pair's_order": {"agree": 9, "disagree": 0, "too_close_to_tell": 1}, "mean_difference": 0.094, "mean_absolute_difference_as_percent_of_the_mean_size": 3.7, "mean_absolute_difference_in_changes_between_members_as_percent_of_their_mean_size": 3.9}, "r²SCAN+rVV10 against rev-vdW-DF2": {"on_each_member's_sign": {"agree": 5, "disagree": 0}, "on_each_pair's_order": {"agree": 10, "disagree": 0}, "mean_difference": 0.23, "mean_absolute_difference_as_percent_of_the_mean_size": 9.0, "mean_absolute_difference_in_changes_between_members_as_percent_of_their_mean_size": 7.8}}}, {"quantity": "the barrier from the shallow state to the deep state, in eV", "methods_and_checks": ["Plane-wave PAW DFT in VASP 6.6.1, with its usual datasets at 450 eV. rev-vdW-DF2 made the structures, from the proposals of the learned potential PET-MAD. RPBE, BEEF-vdW and r²SCAN+rVV10 are single points on those, with all lengths scaled to each one's own lattice. The face is an ideal one, in a small cell with no other defect, and energies are electronic unless they say otherwise. The shallow zone is the first 2 to 3 Å under the face, and the deep one the next as many. The values are for one atom going under, while any others stay on the face. Our check against measurements, mostly quoted ones, had only lone atoms in pure metals, with no halogen and only two on a lattice site. It added the interstitials' zero-point energies. For the deepest H's energy against the enthalpy of solution in the bulk, in 14 cases (H), rev-vdW-DF2 was off by a mean 0.11 eV (24% of their mean size), and by 21% in the changes between them, which met our mark. The first figure is 42% in RPBE, 52% in BEEF-vdW and 23% in r²SCAN+rVV10. For the face's state against the deepest, beside the enthalpy of segregation, in 15 cases (C, S, Si and H), rev-vdW-DF2 was off by a mean 0.29 eV (23% of their mean size), and by 56% in the changes between them, which missed our mark. The first figure is 25% in RPBE, 25% in BEEF-vdW and 30% in r²SCAN+rVV10. Those on a lattice site were off by 0.70 eV (50%) and 0.75 eV (79%), against measurements that we had marked beforehand as weak. For the barriers against measured ones, most of which are of diffusion in the bulk and were set beside the inner hop's, in 15 cases (C, H, N and O), rev-vdW-DF2 was off by a mean 0.24 eV (18% of their mean size), and by 34% in the changes between them, which missed our mark. The first figure is 17% in RPBE, 19% in BEEF-vdW and 19% in r²SCAN+rVV10."], "members": [{"member": "C", "rev-vdW-DF2": 1.67, "RPBE": 1.65, "BEEF-vdW": 1.66, "r²SCAN+rVV10": 1.75}, {"member": "F", "rev-vdW-DF2": 0.54, "RPBE": 0.54, "BEEF-vdW": 0.56, "r²SCAN+rVV10": 0.57}, {"member": "S", "note": "The shallow state has one of the film's atoms 1.5 Å off its site, so its energy includes that rearrangement. The shallow state isn't the lowest that was found. A structure with one of the film's atoms moved by over 1.5 Å lies 0.83 eV lower, in rev-vdW-DF2 on the structures' mesh, and such structures weren't sought for themselves. The deep state isn't the lowest that was found. A structure with one of the film's atoms moved by over 1.5 Å lies 1.36 eV lower, in rev-vdW-DF2 on the structures' mesh, and such structures weren't sought for themselves.", "rev-vdW-DF2": 2.55, "RPBE": 2.51, "BEEF-vdW": 2.55, "r²SCAN+rVV10": 2.67}], "agreement": {"margin": 0.05, "all methods": {"on_each_member's_sign": {"agree": 3, "disagree": 0}, "on_each_pair's_order": {"agree": 3, "disagree": 0}}, "RPBE against rev-vdW-DF2": {"on_each_member's_sign": {"agree": 3, "disagree": 0}, "on_each_pair's_order": {"agree": 3, "disagree": 0}, "mean_difference": -0.02, "mean_absolute_difference_as_percent_of_the_mean_size": 1.3, "mean_absolute_difference_in_changes_between_members_as_percent_of_their_mean_size": 2.0}, "BEEF-vdW against rev-vdW-DF2": {"on_each_member's_sign": {"agree": 3, "disagree": 0}, "on_each_pair's_order": {"agree": 3, "disagree": 0}, "mean_difference": 0.00333, "mean_absolute_difference_as_percent_of_the_mean_size": 0.6, "mean_absolute_difference_in_changes_between_members_as_percent_of_their_mean_size": 1.5}, "r²SCAN+rVV10 against rev-vdW-DF2": {"on_each_member's_sign": {"agree": 3, "disagree": 0}, "on_each_pair's_order": {"agree": 3, "disagree": 0}, "mean_difference": 0.0767, "mean_absolute_difference_as_percent_of_the_mean_size": 4.8, "mean_absolute_difference_in_changes_between_members_as_percent_of_their_mean_size": 4.5}}}]}